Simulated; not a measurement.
{"material": "amorphous Si₈₁Mg₁₉ oxynitride with 69% N", "nominal_atomic_percent": {"Mg": 8.1, "N": 39.58, "O": 17.78, "Si": 34.53}, "how_its_cells_were_made": "The learned potential PET-MAD-S 1.6 cooled 6 melts of about 100 atoms (starting temperature 3500 to 4100 K) at 77 to 91 K/ps, with its pressure corrected to DFT's, to 45% of their starting temperature, and then to 300 K in a few ps. VASP, in r²SCAN+rVV10 without spin, then relaxed each glass's atoms and volume at 0 K. Springs kept the hot anions from pairing. So fast a quench leaves more disorder than a real glass has, and the composition may really crystallise or unmix.", "cell": "Number 5 of 6. One cell's values scatter about the glass's.", "atoms_in_the_cell": {"Mg": 8, "N": 38, "O": 17, "Si": 33}, "structure": {"method": "A learned potential's quench, last relaxed in r²SCAN+rVV10 by our DFT code.", "cubic_cell_side_angstrom": 10.296, "positions_angstrom": {"Mg": [[5.72, 8.99, 9.9], [8.94, 4.27, 1.94], [3.55, 2.68, 5.46], [4.43, 7.25, 1.83], [6.38, 5.04, 6.32], [0.83, 2.61, 1.16], [7.78, 4.2, 9.1], [9.3, 2.8, 5.79]], "N": [[8.15, 8.31, 7.19], [5.62, 6.55, 0.41], [5.03, 1.55, 6.15], [0.15, 9.24, 10.13], [0.24, 2.21, 7.42], [6.91, 2.61, 7.96], [0.18, 9.83, 7.36], [2.27, 8.87, 8.92], [3.24, 3.85, 3.78], [9.43, 4.6, 8.11], [6.66, 5.95, 8.23], [2.62, 7.06, 6.83], [1.5, 4.87, 7.46], [7.8, 7.96, 9.97], [3.2, 5.28, 1.4], [8.05, 2.48, 2.7], [0.62, 4.63, 2.33], [7.22, 6.62, 5.25], [7.0, 3.28, 5.2], [8.11, 0.14, 8.94], [4.21, 4.83, 6.19], [5.53, 3.47, 2.23], [9.07, 8.83, 4.66], [7.86, 0.69, 6.2], [2.06, 5.82, 4.48], [3.77, 9.48, 6.63], [3.77, 5.37, 8.88], [5.52, 9.18, 1.62], [7.32, 7.44, 2.43], [2.83, 9.09, 1.35], [2.83, 1.36, 7.93], [10.1, 6.64, 5.95], [3.49, 9.4, 3.66], [1.73, 3.47, 9.67], [1.91, 0.85, 5.37], [8.24, 10.11, 1.43], [6.63, 1.74, 0.36], [4.93, 5.91, 3.52]], "O": [[1.36, 6.05, 0.09], [5.38, 0.34, 8.65], [0.55, 3.6, 5.01], [1.96, 1.0, 0.16], [1.33, 2.26, 3.01], [0.03, 7.16, 8.46], [4.25, 1.23, 1.99], [1.33, 7.37, 2.47], [4.15, 2.58, 10.15], [4.73, 7.82, 8.54], [7.46, 4.94, 3.18], [9.33, 2.33, 0.49], [8.08, 5.33, 0.53], [9.59, 1.16, 4.44], [1.68, 8.5, 4.86], [0.89, 10.04, 2.95], [6.99, 10.17, 3.71]], "Si": [[6.81, 1.31, 9.0], [6.64, 2.04, 6.34], [1.42, 7.0, 5.5], [4.14, 9.94, 2.17], [5.21, 6.27, 9.13], [7.26, 6.69, 0.84], [2.58, 4.99, 10.05], [6.92, 3.38, 3.47], [0.05, 5.85, 7.46], [8.36, 10.29, 4.66], [3.07, 5.44, 7.3], [5.19, 2.24, 1.1], [6.76, 6.35, 3.68], [4.26, 4.51, 2.54], [1.5, 5.92, 1.73], [0.83, 1.05, 3.94], [2.88, 9.68, 5.2], [1.82, 9.63, 0.1], [8.61, 7.57, 5.59], [4.33, 0.66, 7.34], [8.68, 10.0, 7.35], [3.67, 5.34, 4.67], [1.24, 0.96, 7.07], [2.74, 2.08, 9.48], [7.07, 9.21, 2.39], [0.61, 8.66, 8.55], [1.42, 4.12, 3.79], [7.66, 7.3, 8.39], [8.76, 9.47, 10.26], [0.56, 3.63, 8.21], [8.13, 1.59, 1.32], [1.95, 8.82, 2.9], [3.34, 8.27, 7.74]]}}, "density": {"method": "The volume that VASP's r²SCAN+rVV10 gave after the learned potential's quench.", "known_error": "It was 4% from the measured density (root mean square) in 45 oxide glasses and dense films.", "g_per_cm3": 2.93}, "thermal_conductivity": {"method": "Calculated by the harmonic theory of Allen and Feldman, in r²SCAN+rVV10 without spin, by our plane-wave PAW DFT code. That relaxed the cell's atoms again at its volume, to 0.003 eV/Å, and found its force constants by perturbation theory, at 500 eV and Γ. They were interpolated to 4×4×4 wavevectors, with the long-ranged forces of the Born charges. A mode's diffusivity sums its couplings to the others by the heat flux, and we gave that sum's delta function a Gaussian's standard deviation of 1.7 meV, which is four spacings of the lower half of the modes. The modes have Bose–Einstein statistics, and the structure is frozen at every temperature. Anharmonicity, the long free paths of sound waves, any electrons' heat and a film's interfaces are left out.", "known_error": "It usually reads low, and it failed its check on films. For about 55 bulk oxide glasses at room temperature, it gave a median 0.8 of the measured value, and 0.65 to 1.1 for eight in ten. About a quarter of those were measured as diffusivities, which we multiplied by our own heat capacities. For 19 oxide and nitride films the median was 0.8 too, but that range was 0.5 to 1.6, and it predicted the changes between one laboratory's films no better than assuming none. In–Zn and In–Ga–Zn oxides read 0.45 to 0.75, and no oxide of Hf or Zr could be checked. Other temperatures are nearly unchecked, and the cold values can be much lower still, as Si₃N₄'s was at 100 K.", "cautions": ["Some of these results are doubtful; see the notes after them."], "at_300_k_w_per_m_k": 1.22, "along_x_y_and_z_at_300_k_w_per_m_k": [1.08, 1.22, 1.35], "by_temperature_w_per_m_k": {"100 K": 0.47, "150 K": 0.744, "200 K": 0.95, "250 K": 1.1, "300 K": 1.22, "400 K": 1.37, "500 K": 1.46, "600 K": 1.52}, "notes_on_the_results": {"cautions": ["In this cell, halving or doubling the Gaussian changes the value at 100 K by 14%."]}}, "dielectric_response": {"method": "Perturbation theory in r²SCAN+rVV10 by our DFT code, on a shifted 2×2×2 mesh, with the ions' part from the harmonic modes at Γ. One soft mode can dominate that part in a cell.", "known_error": "These weren't themselves checked against measurements. In 356 oxide cells both constants were a median 2% above those of a method in VASP, whose static constant erred by about 25% against measured oxides. That one was 1.6 to 1.8 times too high for five of nine films with much La or Zr, and only 0.4 to 0.6 of the four highest measured constants, those of Nb₂O₅, SrTa₂O₆, LaLuO₃ and a bismuth borate.", "electronic_dielectric_constant": 3.58, "static_dielectric_constant": 8.89, "mean_born_charges_e": {"Mg": 2.13, "N": -2.33, "O": -1.97, "Si": 3.18}}, "run_times": ["r²SCAN+rVV10 relaxation, perturbation theory with a field and Allen–Feldman sums in our DFT code (96 atoms): 377 s on 16 vCPUs (AMD EPYC)."]}